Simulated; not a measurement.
{"material": "amorphous Hf₀.₈Si₀.₂O₁.₄₅N₀.₃₆ on 4H-SiC", "family": "amorphous insulators on GaN and silicon carbide", "design": {"channel": "4H-SiC", "host": "Hf", "guest": "Si", "share": 0.2, "nitrogen": 0.2}, "what": "one periodic stack of amorphous Hf₀.₈Si₀.₂O₁.₄₅N₀.₃₆ and 4H-SiC(0001), with two interfaces", "formula": "Hf28C120H24N14O61Si127", "method": "Quenched from the melt with the learned potential PET-MAD, and partly relaxed in r²SCAN with the channel's inner planes held. The barriers use this stack's line-up, HSE06 edges for the channel, and dielectric-dependent PBE0 edges for the vibrating glass. The channel is two mirrored halves, whose backs are capped with hydrogen and face each other across a gap.", "check_against_measurements": {"summary": "Barriers for holes were compared with 18 photoemission values from three groups, mostly of simple oxides on GaN. A change of insulator within one group's values was 0.63 eV off, against 1.03 eV for predicting no change, but among the metal oxides alone it was hardly better than predicting no change. Barriers for electrons failed the same check (1.6 eV off, no better than no change), and oxynitrides, the interface's own dipole and the other properties are unchecked.", "properties": {"barrier for holes": {"bar": "missed, with an error in a change of 0.63 eV, where 0.5 was allowed and predicting no change gives 1.03", "least_change_taken_as_resolved": "0.65 eV"}}, "failed": {"barrier for electrons": "an error in a change of 1.63 eV, against a bar of 0.50 and 1.60 for predicting no change"}}, "known_limit": "Against 12 measured cases on GaN and SiC, ten of this method's conduction edges were within about 0.8 eV, as often high as low. MgO's was about 3 eV too low, and that of an oxide of Al and Ti 1.5 eV too high. So a change in the barrier for electrons between insulators was no better than predicting none.", "caveats": ["By our own rule, a cell is partly crystallised if its cations' strongest Bragg peak is over half a perfect crystal's. Glassy ones have 0.15 to 0.4 of it, and some lie between.", "The hybrid's gaps of these glasses can miss those of real films by about 2 eV either way. Silica's is 9.9 eV against a measured 8.9 (Afanas'ev and Stesmans, 2000), and MgO's barriers on GaN are 2.3 eV for holes and 0.1 for electrons, against a measured 1.2 and 2.8 (Supardan and colleagues, 2019)."], "against_photoemission": "This very pair wasn't compared. In the check's HfO₂ on 4H-SiC, the insulator's conduction edge over the channel's valence edge is 0.23 eV above one group's measured value, and the barrier for holes is 0.57 eV above one group's measured value. Nitrogen moves the valence edge, and this design may miss by another amount.", "quench_ps": 13.8, "partly_crystallised": false, "strongest_bragg_peak_of_the_cations": 0.299, "barriers_ev": {"electrons": 0.793, "holes": 1.359}, "r2scan_gap_at_one_k_point_ev": 2.864, "largest_force_left_ev_angstrom": 0.081, "structure_from_learned_potential": {"lattice_angstrom": [[9.228, 5.328, 0.0], [-9.228, 5.328, 0.0], [0.0, 0.0, 43.854]], "sites_fractional": [["Si", 0.0027, 0.5053, 0.6254], ["Si", 0.1652, 0.8405, 0.6256], ["Si", 0.9948, 0.0095, 0.6264], ["Si", 0.1678, 0.3409, 0.6255], ["Si", 0.3328, 0.6702, 0.6249], ["Si", 0.3349, 0.1726, 0.6247], ["Si", 0.5019, 0.5049, 0.6246], ["Si", 0.6678, 0.8377, 0.6252], ["Si", 0.4934, 0.9984, 0.6248], ["Si", 0.6695, 0.3418, 0.6229], ["Si", 0.8352, 0.6718, 0.6252], ["Si", 0.8326, 0.1681, 0.623], ["C", 0.1677, 0.6727, 0.6109], ["C", 0.3316, 0.0046, 0.6101], ["C", 0.1664, 0.1722, 0.612], ["C", 0.3345, 0.5047, 0.6106], ["C", 0.4993, 0.8344, 0.611], ["C", 0.5008, 0.3383, 0.61], ["C", 0.6681, 0.6709, 0.6109], ["C", 0.8304, 0.0024, 0.6092], ["C", 0.6645, 0.1695, 0.6108], ["C", 0.8374, 0.5067, 0.6103], ["C", 0.9984, 0.8409, 0.6118], ["C", 0.9999, 0.3367, 0.6106], ["Si", 0.1669, 0.6678, 0.5677], ["Si", 0.3329, 0.0006, 0.5675], ["Si", 0.1662, 0.1674, 0.5681], ["Si", 0.3335, 0.5008, 0.5675], ["Si", 0.4997, 0.8331, 0.5676], ["Si", 0.4999, 0.334, 0.5672], ["Si", 0.6671, 0.6675, 0.5677], ["Si", 0.8328, 0.9999, 0.567], ["Si", 0.666, 0.1668, 0.5674], ["Si", 0.8345, 0.5015, 0.5673], ["Si", 0.9996, 0.835, 0.5681], ["Si", 0.0002, 0.3339, 0.5675], ["C", 0.1667, 0.5, 0.5533], ["C", 0.3333, 0.8333, 0.5533], ["C", 0.1667, 1.0, 0.5533], ["C", 0.3333, 0.3333, 0.5533], ["C", 0.5, 0.6667, 0.5533], ["C", 0.5, 0.1667, 0.5533], ["C", 0.6667, 0.5, 0.5533], ["C", 0.8333, 0.8333, 0.5533], ["C", 0.6667, 1.0, 0.5533], ["C", 0.8333, 0.3333, 0.5533], ["C", 0.0, 0.6667, 0.5533], ["C", 0.0, 0.1667, 0.5533], ["Si", 0.1667, 0.5, 0.5101], ["Si", 0.3333, 0.8333, 0.5101], ["Si", 0.1667, 1.0, 0.5101], ["Si", 0.3333, 0.3333, 0.5101], ["Si", 0.5, 0.6667, 0.5101], ["Si", 0.5, 0.1667, 0.5101], ["Si", 0.6667, 0.5, 0.5101], ["Si", 0.8333, 0.8333, 0.5101], ["Si", 0.6667, 1.0, 0.5101], ["Si", 0.8333, 0.3333, 0.5101], ["Si", 0.0, 0.6667, 0.5101], ["Si", 0.0, 0.1667, 0.5101], ["C", 0.1667, 0.6667, 0.4957], ["C", 0.3333, 0.0, 0.4957], ["C", 0.1667, 0.1667, 0.4957], ["C", 0.3333, 0.5, 0.4957], ["C", 0.5, 0.8333, 0.4957], ["C", 0.5, 0.3333, 0.4957], ["C", 0.6667, 0.6667, 0.4957], ["C", 0.8333, 0.0, 0.4957], ["C", 0.6667, 0.1667, 0.4957], ["C", 0.8333, 0.5, 0.4957], ["C", 0.0, 0.8333, 0.4957], ["C", 0.0, 0.3333, 0.4957], ["Si", 0.1667, 0.6667, 0.4526], ["Si", 0.3333, 0.0, 0.4526], ["Si", 0.1667, 0.1667, 0.4526], ["Si", 0.3333, 0.5, 0.4526], ["Si", 0.5, 0.8333, 0.4526], ["Si", 0.5, 0.3333, 0.4526], ["Si", 0.6667, 0.6667, 0.4526], ["Si", 0.8333, 0.0, 0.4526], ["Si", 0.6667, 0.1667, 0.4526], ["Si", 0.8333, 0.5, 0.4526], ["Si", 0.0, 0.8333, 0.4526], ["Si", 0.0, 0.3333, 0.4526], ["C", 1.0, 0.5, 0.4384], ["C", 0.1667, 0.8333, 0.4384], ["C", 0.0, 0.0, 0.4384], ["C", 0.1667, 0.3333, 0.4384], ["C", 0.3333, 0.6667, 0.4384], ["C", 0.3333, 0.1667, 0.4384], ["C", 0.5, 0.5, 0.4384], ["C", 0.6667, 0.8333, 0.4384], ["C", 0.5, 1.0, 0.4384], ["C", 0.6667, 0.3333, 0.4384], ["C", 0.8333, 0.6667, 0.4384], ["C", 0.8333, 0.1667, 0.4384], ["Si", 1.0, 0.5, 0.3952], ["Si", 0.1667, 0.8333, 0.3952], ["Si", 0.0, 0.0, 0.3952], ["Si", 0.1667, 0.3333, 0.3952], ["Si", 0.3333, 0.6667, 0.3952], ["Si", 0.3333, 0.1667, 0.3952], ["Si", 0.5, 0.5, 0.3952], ["Si", 0.6667, 0.8333, 0.3952], ["Si", 0.5, 1.0, 0.3952], ["Si", 0.6667, 0.3333, 0.3952], ["Si", 0.8333, 0.6667, 0.3952], ["Si", 0.8333, 0.1667, 0.3952], ["C", 0.1667, 0.6667, 0.3809], ["C", 0.3333, 0.0, 0.3809], ["C", 0.1667, 0.1667, 0.3809], ["C", 0.3333, 0.5, 0.3809], ["C", 0.5, 0.8333, 0.3809], ["C", 0.5, 0.3333, 0.3809], ["C", 0.6667, 0.6667, 0.3809], ["C", 0.8333, 0.0, 0.3809], ["C", 0.6667, 0.1667, 0.3809], ["C", 0.8333, 0.5, 0.3809], ["C", 0.0, 0.8333, 0.3809], ["C", 0.0, 0.3333, 0.3809], ["H", 0.1667, 0.6667, 0.3565], ["H", 0.3333, 0.0, 0.3565], ["H", 0.1667, 0.1667, 0.3565], ["H", 0.3333, 0.5, 0.3565], ["H", 0.5, 0.8333, 0.3565], ["H", 0.5, 0.3333, 0.3565], ["H", 0.6667, 0.6667, 0.3565], ["H", 0.8333, 0.0, 0.3565], ["H", 0.6667, 0.1667, 0.3565], ["H", 0.8333, 0.5, 0.3565], ["H", 0.0, 0.8333, 0.3565], ["H", 0.0, 0.3333, 0.3565], ["Si", 0.9989, 0.5062, 0.999], ["Si", 0.1677, 0.8359, 0.0011], ["Si", 0.9974, 0.0011, 0.9986], ["Si", 0.1631, 0.3336, 0.9974], ["Si", 0.3319, 0.666, 0.9999], ["Si", 0.3331, 0.1653, 0.0003], ["Si", 0.4953, 0.4973, 0.001], ["Si", 0.6646, 0.8312, 0.9996], ["Si", 0.5011, 0.9971, 0.9992], ["Si", 0.6628, 0.3334, 0.0007], ["Si", 0.8262, 0.6624, 0.0013], ["Si", 0.8308, 0.1723, 0.9993], ["C", 0.1661, 0.669, 0.0141], ["C", 0.3343, 0.9993, 0.0147], ["C", 0.1653, 0.1671, 0.013], ["C", 0.3289, 0.4983, 0.014], ["C", 0.4994, 0.8317, 0.0141], ["C", 0.4969, 0.3319, 0.0148], ["C", 0.6635, 0.666, 0.0149], ["C", 0.8312, 0.0023, 0.013], ["C", 0.6637, 0.1661, 0.0141], ["C", 0.8313, 0.4997, 0.0148], ["C", 0.9974, 0.8326, 0.0131], ["C", 0.9987, 0.3372, 0.0134], ["Si", 0.1666, 0.6669, 0.0574], ["Si", 0.3338, 0.9998, 0.0576], ["Si", 0.1664, 0.1672, 0.0567], ["Si", 0.332, 0.4993, 0.0571], ["Si", 0.5, 0.8331, 0.0572], ["Si", 0.4992, 0.3328, 0.0576], ["Si", 0.666, 0.6667, 0.0577], ["Si", 0.8331, 0.0008, 0.0568], ["Si", 0.6662, 0.1664, 0.0573], ["Si", 0.8332, 0.4997, 0.0576], ["Si", 0.9997, 0.8335, 0.0572], ["Si", 1.0, 0.3342, 0.0568], ["C", 0.1667, 0.5, 0.0716], ["C", 0.3333, 0.8333, 0.0716], ["C", 0.1667, 1.0, 0.0716], ["C", 0.3333, 0.3333, 0.0716], ["C", 0.5, 0.6667, 0.0716], ["C", 0.5, 0.1667, 0.0716], ["C", 0.6667, 0.5, 0.0716], ["C", 0.8333, 0.8333, 0.0716], ["C", 0.6667, 1.0, 0.0716], ["C", 0.8333, 0.3333, 0.0716], ["C", 0.0, 0.6667, 0.0716], ["C", 0.0, 0.1667, 0.0716], ["Si", 0.1667, 0.5, 0.1148], ["Si", 0.3333, 0.8333, 0.1148], ["Si", 0.1667, 1.0, 0.1148], ["Si", 0.3333, 0.3333, 0.1148], ["Si", 0.5, 0.6667, 0.1148], ["Si", 0.5, 0.1667, 0.1148], ["Si", 0.6667, 0.5, 0.1148], ["Si", 0.8333, 0.8333, 0.1148], ["Si", 0.6667, 1.0, 0.1148], ["Si", 0.8333, 0.3333, 0.1148], ["Si", 0.0, 0.6667, 0.1148], ["Si", 0.0, 0.1667, 0.1148], ["C", 0.1667, 0.6667, 0.1292], ["C", 0.3333, 0.0, 0.1292], ["C", 0.1667, 0.1667, 0.1292], ["C", 0.3333, 0.5, 0.1292], ["C", 0.5, 0.8333, 0.1292], ["C", 0.5, 0.3333, 0.1292], ["C", 0.6667, 0.6667, 0.1292], ["C", 0.8333, 0.0, 0.1292], ["C", 0.6667, 0.1667, 0.1292], ["C", 0.8333, 0.5, 0.1292], ["C", 0.0, 0.8333, 0.1292], ["C", 0.0, 0.3333, 0.1292], ["Si", 0.1667, 0.6667, 0.1723], ["Si", 0.3333, 0.0, 0.1723], ["Si", 0.1667, 0.1667, 0.1723], ["Si", 0.3333, 0.5, 0.1723], ["Si", 0.5, 0.8333, 0.1723], ["Si", 0.5, 0.3333, 0.1723], ["Si", 0.6667, 0.6667, 0.1723], ["Si", 0.8333, 0.0, 0.1723], ["Si", 0.6667, 0.1667, 0.1723], ["Si", 0.8333, 0.5, 0.1723], ["Si", 0.0, 0.8333, 0.1723], ["Si", 0.0, 0.3333, 0.1723], ["C", 1.0, 0.5, 0.1865], ["C", 0.1667, 0.8333, 0.1865], ["C", 0.0, 0.0, 0.1865], ["C", 0.1667, 0.3333, 0.1865], ["C", 0.3333, 0.6667, 0.1865], ["C", 0.3333, 0.1667, 0.1865], ["C", 0.5, 0.5, 0.1865], ["C", 0.6667, 0.8333, 0.1865], ["C", 0.5, 1.0, 0.1865], ["C", 0.6667, 0.3333, 0.1865], ["C", 0.8333, 0.6667, 0.1865], ["C", 0.8333, 0.1667, 0.1865], ["Si", 1.0, 0.5, 0.2297], ["Si", 0.1667, 0.8333, 0.2297], ["Si", 0.0, 0.0, 0.2297], ["Si", 0.1667, 0.3333, 0.2297], ["Si", 0.3333, 0.6667, 0.2297], ["Si", 0.3333, 0.1667, 0.2297], ["Si", 0.5, 0.5, 0.2297], ["Si", 0.6667, 0.8333, 0.2297], ["Si", 0.5, 1.0, 0.2297], ["Si", 0.6667, 0.3333, 0.2297], ["Si", 0.8333, 0.6667, 0.2297], ["Si", 0.8333, 0.1667, 0.2297], ["C", 0.1667, 0.6667, 0.244], ["C", 0.3333, 0.0, 0.244], ["C", 0.1667, 0.1667, 0.244], ["C", 0.3333, 0.5, 0.244], ["C", 0.5, 0.8333, 0.244], ["C", 0.5, 0.3333, 0.244], ["C", 0.6667, 0.6667, 0.244], ["C", 0.8333, 0.0, 0.244], ["C", 0.6667, 0.1667, 0.244], ["C", 0.8333, 0.5, 0.244], ["C", 0.0, 0.8333, 0.244], ["C", 0.0, 0.3333, 0.244], ["H", 0.1667, 0.6667, 0.2684], ["H", 0.3333, 0.0, 0.2684], ["H", 0.1667, 0.1667, 0.2684], ["H", 0.3333, 0.5, 0.2684], ["H", 0.5, 0.8333, 0.2684], ["H", 0.5, 0.3333, 0.2684], ["H", 0.6667, 0.6667, 0.2684], ["H", 0.8333, 0.0, 0.2684], ["H", 0.6667, 0.1667, 0.2684], ["H", 0.8333, 0.5, 0.2684], ["H", 0.0, 0.8333, 0.2684], ["H", 0.0, 0.3333, 0.2684], ["Hf", 0.9, 0.4157, 0.8056], ["O", 0.8356, 0.6645, 0.6631], ["O", 0.2426, 0.8737, 0.8422], ["O", 0.1662, 0.8554, 0.6622], ["O", 0.9036, 0.5527, 0.9057], ["Hf", 0.647, 0.1669, 0.6838], ["Hf", 0.2647, 0.7549, 0.8108], ["N", 0.0025, 0.5297, 0.9589], ["O", 0.8277, 0.7727, 0.9147], ["O", 0.0731, 0.0153, 0.8225], ["O", 0.6719, 0.769, 0.8032], ["O", 0.9006, 0.2712, 0.8406], ["Hf", 0.5954, 0.3535, 0.8634], ["O", 0.507, 0.6841, 0.9151], ["O", 0.8632, 0.9161, 0.7113], ["O", 0.9698, 0.6629, 0.726], ["Si", 0.0111, 0.7096, 0.7611], ["O", 0.3653, 0.4024, 0.7257], ["O", 0.4986, 0.9261, 0.8073], ["O", 0.013, 0.8669, 0.7648], ["O", 0.3508, 0.8681, 0.718], ["O", 0.1923, 0.0624, 0.7179], ["O", 0.6822, 0.3536, 0.6606], ["O", 0.3205, 0.6594, 0.9626], ["N", 0.7867, 0.0128, 0.9073], ["Hf", 0.4673, 0.3515, 0.6946], ["O", 0.4942, 0.1845, 0.7084], ["O", 0.6575, 0.8199, 0.962], ["O", 0.6041, 0.47, 0.8992], ["O", 0.3539, 0.5609, 0.7709], ["O", 0.9933, 0.2128, 0.7326], ["Hf", 0.6044, 0.8608, 0.8386], ["Hf", 0.7798, 0.1658, 0.8766], ["Hf", 0.3, 0.9919, 0.6938], ["O", 0.571, 0.5359, 0.7686], ["Hf", 0.3957, 0.9987, 0.8713], ["O", 0.1741, 0.3706, 0.6627], ["Hf", 0.6322, 0.6072, 0.9317], ["O", 0.0607, 0.8281, 0.8925], ["O", 0.4137, 0.11, 0.7958], ["Hf", 0.3782, 0.616, 0.878], ["N", 0.481, 0.9865, 0.6635], ["Hf", 0.2865, 0.1835, 0.8108], ["N", 0.7146, 0.2121, 0.7872], ["O", 0.3392, 0.1427, 0.963], ["Hf", 0.9868, 0.1537, 0.9338], ["O", 0.814, 0.6543, 0.9633], ["O", 0.3363, 0.9993, 0.9132], ["Hf", 0.9186, 0.9219, 0.8817], ["Hf", 0.4929, 0.8358, 0.6975], ["Hf", 0.8888, 0.8373, 0.8034], ["N", 0.4894, 0.9854, 0.9594], ["Hf", 0.146, 0.3991, 0.7555], ["O", 0.9926, 0.0017, 0.9613], ["Hf", 0.002, 0.1742, 0.8165], ["O", 0.8928, 0.6267, 0.7885], ["N", 0.1843, 0.224, 0.7769], ["O", 0.9574, 0.4176, 0.7594], ["O", 0.1949, 0.2724, 0.8416], ["Hf", 0.4976, 0.5664, 0.8083], ["O", 0.3458, 0.1845, 0.6622], ["Hf", 0.0474, 0.0599, 0.7449], ["O", 0.3213, 0.6573, 0.6639], ["Hf", 0.9767, 0.6502, 0.8631], ["O", 0.8205, 0.9963, 0.8461], ["Hf", 0.8039, 0.2053, 0.7457], ["O", 0.8202, 0.1508, 0.661], ["O", 0.1807, 0.8561, 0.9615], ["N", 0.506, 0.8849, 0.8786], ["O", 0.3567, 0.192, 0.8682], ["O", 0.1673, 0.733, 0.7716], ["Si", 0.4668, 0.555, 0.7446], ["O", 0.669, 0.5086, 0.7085], ["N", 0.5837, 0.1496, 0.8462], ["O", 0.2079, 0.6173, 0.8962], ["O", 0.8294, 0.1882, 0.9614], ["N", 0.1469, 0.3316, 0.9582], ["O", 0.9513, 0.3102, 0.9085], ["O", 0.0734, 0.5984, 0.8299], ["Si", 0.8206, 0.0063, 0.6832], ["O", 0.7948, 0.4675, 0.8445], ["Si", 0.5598, 0.1099, 0.8074], ["O", 0.9715, 0.0322, 0.6626], ["Hf", 0.8169, 0.3612, 0.9343], ["O", 0.0742, 0.3768, 0.7998], ["N", 0.6967, 0.0336, 0.7105], ["Hf", 0.5859, 0.8974, 0.9273], ["O", 0.8864, 0.7645, 0.8468], ["O", 0.7899, 0.3278, 0.7133], ["N", 0.0854, 0.1202, 0.895], ["O", 0.4986, 0.4936, 0.9642], ["Hf", 0.8668, 0.5224, 0.6934], ["Hf", 0.7124, 0.7139, 0.6962], ["O", 0.4835, 0.3852, 0.8258], ["Si", 0.235, 0.2457, 0.8769], ["N", 0.0188, 0.5109, 0.6646], ["Hf", 0.165, 0.5113, 0.9369], ["O", 0.5096, 0.5053, 0.6619], ["O", 0.5706, 0.6671, 0.8543], ["N", 0.6787, 0.8467, 0.6648], ["O", 0.3073, 0.4104, 0.8903], ["N", 0.54, 0.6935, 0.7201], ["O", 0.3656, 0.652, 0.8287], ["Hf", 0.9866, 0.7291, 0.9331], ["O", 0.6773, 0.2558, 0.8986], ["Si", 0.1683, 0.5082, 0.6789], ["Si", 0.3461, 0.0041, 0.9491], ["O", 0.6692, 0.3404, 0.9637], ["O", 0.8923, 0.0224, 0.7828], ["O", 0.1789, 0.5115, 0.715]]}, "structure_after_r2scan": {"lattice_angstrom": [[9.228, 5.328, 0.0], [-9.228, 5.328, 0.0], [0.0, 0.0, 43.854]], "sites_fractional": [["Si", 0.0031, 0.5017, 0.6254], ["Si", 0.1653, 0.8373, 0.6255], ["Si", 0.9948, 0.0053, 0.6263], ["Si", 0.1679, 0.3372, 0.6252], ["Si", 0.3322, 0.6666, 0.625], ["Si", 0.3349, 0.1694, 0.6248], ["Si", 0.5024, 0.5024, 0.625], ["Si", 0.6674, 0.8342, 0.6251], ["Si", 0.4933, 0.9948, 0.6252], ["Si", 0.6696, 0.3385, 0.6231], ["Si", 0.8357, 0.6684, 0.6251], ["Si", 0.834, 0.1649, 0.6232], ["C", 0.1678, 0.6699, 0.611], ["C", 0.3321, 0.0019, 0.6103], ["C", 0.1664, 0.1688, 0.6121], ["C", 0.335, 0.502, 0.6107], ["C", 0.499, 0.8314, 0.6111], ["C", 0.5011, 0.3357, 0.6103], ["C", 0.6684, 0.668, 0.611], ["C", 0.8308, 0.9995, 0.6092], ["C", 0.6652, 0.1667, 0.6112], ["C", 0.8373, 0.5034, 0.6104], ["C", 0.9987, 0.8378, 0.6117], ["C", 0.0002, 0.3336, 0.6105], ["Si", 0.167, 0.6674, 0.5678], ["Si", 0.333, 0.0002, 0.5676], ["Si", 0.1662, 0.1667, 0.5681], ["Si", 0.3338, 0.5004, 0.5676], ["Si", 0.4995, 0.8325, 0.5677], ["Si", 0.5, 0.3337, 0.5673], ["Si", 0.6671, 0.667, 0.5677], ["Si", 0.8328, 0.9994, 0.567], ["Si", 0.666, 0.1662, 0.5676], ["Si", 0.8346, 0.5009, 0.5674], ["Si", 0.9995, 0.8344, 0.5681], ["Si", 0.0001, 0.3333, 0.5675], ["C", 0.1667, 0.5, 0.5533], ["C", 0.3333, 0.8333, 0.5533], ["C", 0.1667, 1.0, 0.5533], ["C", 0.3333, 0.3333, 0.5533], ["C", 0.5, 0.6667, 0.5533], ["C", 0.5, 0.1667, 0.5533], ["C", 0.6667, 0.5, 0.5533], ["C", 0.8333, 0.8333, 0.5533], ["C", 0.6667, 1.0, 0.5533], ["C", 0.8333, 0.3333, 0.5533], ["C", 0.0, 0.6667, 0.5533], ["C", 0.0, 0.1667, 0.5533], ["Si", 0.1667, 0.5, 0.5101], ["Si", 0.3333, 0.8333, 0.5101], ["Si", 0.1667, 1.0, 0.5101], ["Si", 0.3333, 0.3333, 0.5101], ["Si", 0.5, 0.6667, 0.5101], ["Si", 0.5, 0.1667, 0.5101], ["Si", 0.6667, 0.5, 0.5101], ["Si", 0.8333, 0.8333, 0.5101], ["Si", 0.6667, 1.0, 0.5101], ["Si", 0.8333, 0.3333, 0.5101], ["Si", 0.0, 0.6667, 0.5101], ["Si", 0.0, 0.1667, 0.5101], ["C", 0.1667, 0.6667, 0.4957], ["C", 0.3333, 0.0, 0.4957], ["C", 0.1667, 0.1667, 0.4957], ["C", 0.3333, 0.5, 0.4957], ["C", 0.5, 0.8333, 0.4957], ["C", 0.5, 0.3333, 0.4957], ["C", 0.6667, 0.6667, 0.4957], ["C", 0.8333, 0.0, 0.4957], ["C", 0.6667, 0.1667, 0.4957], ["C", 0.8333, 0.5, 0.4957], ["C", 0.0, 0.8333, 0.4957], ["C", 0.0, 0.3333, 0.4957], ["Si", 0.1667, 0.6667, 0.4526], ["Si", 0.3333, 0.0, 0.4526], ["Si", 0.1667, 0.1667, 0.4526], ["Si", 0.3333, 0.5, 0.4526], ["Si", 0.5, 0.8333, 0.4526], ["Si", 0.5, 0.3333, 0.4526], ["Si", 0.6667, 0.6667, 0.4526], ["Si", 0.8333, 0.0, 0.4526], ["Si", 0.6667, 0.1667, 0.4526], ["Si", 0.8333, 0.5, 0.4526], ["Si", 0.0, 0.8333, 0.4526], ["Si", 0.0, 0.3333, 0.4526], ["C", 1.0, 0.5, 0.4384], ["C", 0.1667, 0.8333, 0.4384], ["C", 0.0, 0.0, 0.4384], ["C", 0.1667, 0.3333, 0.4384], ["C", 0.3333, 0.6667, 0.4384], ["C", 0.3333, 0.1667, 0.4384], ["C", 0.5, 0.5, 0.4384], ["C", 0.6667, 0.8333, 0.4384], ["C", 0.5, 1.0, 0.4384], ["C", 0.6667, 0.3333, 0.4384], ["C", 0.8333, 0.6667, 0.4384], ["C", 0.8333, 0.1667, 0.4384], ["Si", 1.0, 0.5, 0.3952], ["Si", 0.1667, 0.8333, 0.3952], ["Si", 0.0, 0.0, 0.3952], ["Si", 0.1667, 0.3333, 0.3952], ["Si", 0.3333, 0.6667, 0.3952], ["Si", 0.3333, 0.1667, 0.3952], ["Si", 0.5, 0.5, 0.3952], ["Si", 0.6667, 0.8333, 0.3952], ["Si", 0.5, 1.0, 0.3952], ["Si", 0.6667, 0.3333, 0.3952], ["Si", 0.8333, 0.6667, 0.3952], ["Si", 0.8333, 0.1667, 0.3952], ["C", 0.1667, 0.6667, 0.3809], ["C", 0.3333, 0.0, 0.3809], ["C", 0.1667, 0.1667, 0.3809], ["C", 0.3333, 0.5, 0.3809], ["C", 0.5, 0.8333, 0.3809], ["C", 0.5, 0.3333, 0.3809], ["C", 0.6667, 0.6667, 0.3809], ["C", 0.8333, 0.0, 0.3809], ["C", 0.6667, 0.1667, 0.3809], ["C", 0.8333, 0.5, 0.3809], ["C", 0.0, 0.8333, 0.3809], ["C", 0.0, 0.3333, 0.3809], ["H", 0.1667, 0.6667, 0.3565], ["H", 0.3333, 0.0, 0.3565], ["H", 0.1667, 0.1667, 0.3565], ["H", 0.3333, 0.5, 0.3565], ["H", 0.5, 0.8333, 0.3565], ["H", 0.5, 0.3333, 0.3565], ["H", 0.6667, 0.6667, 0.3565], ["H", 0.8333, 0.0, 0.3565], ["H", 0.6667, 0.1667, 0.3565], ["H", 0.8333, 0.5, 0.3565], ["H", 0.0, 0.8333, 0.3565], ["H", 0.0, 0.3333, 0.3565], ["Si", 0.0004, 0.503, 0.9995], ["Si", 0.1695, 0.8342, 0.0013], ["Si", 0.9982, 0.9985, 0.9992], ["Si", 0.1637, 0.3303, 0.9975], ["Si", 0.3321, 0.663, 0.9994], ["Si", 0.3343, 0.1625, 1.0], ["Si", 0.4977, 0.4959, 0.0005], ["Si", 0.6652, 0.829, 0.9996], ["Si", 0.5031, 0.9949, 0.9999], ["Si", 0.6642, 0.3316, 0.0012], ["Si", 0.8278, 0.6609, 0.0014], ["Si", 0.8326, 0.17, 1.0], ["C", 0.1676, 0.6674, 0.0142], ["C", 0.3354, 0.9978, 0.0149], ["C", 0.1669, 0.1647, 0.013], ["C", 0.3308, 0.4964, 0.0136], ["C", 0.4996, 0.8285, 0.0142], ["C", 0.4975, 0.3299, 0.0146], ["C", 0.6649, 0.6643, 0.0149], ["C", 0.8319, 0.9999, 0.0133], ["C", 0.6653, 0.1648, 0.0145], ["C", 0.8326, 0.4983, 0.015], ["C", 0.9989, 0.8308, 0.0133], ["C", 0.0002, 0.3349, 0.0139], ["Si", 0.1669, 0.6666, 0.0574], ["Si", 0.3339, 0.9995, 0.0577], ["Si", 0.1669, 0.1669, 0.0566], ["Si", 0.3324, 0.499, 0.0568], ["Si", 0.4998, 0.8322, 0.0572], ["Si", 0.4991, 0.3324, 0.0575], ["Si", 0.6661, 0.6663, 0.0576], ["Si", 0.8329, 0.0002, 0.0569], ["Si", 0.6664, 0.1661, 0.0574], ["Si", 0.8334, 0.4995, 0.0576], ["Si", 0.9999, 0.833, 0.0572], ["Si", 0.0002, 0.3339, 0.0569], ["C", 0.1667, 0.5, 0.0716], ["C", 0.3333, 0.8333, 0.0716], ["C", 0.1667, 1.0, 0.0716], ["C", 0.3333, 0.3333, 0.0716], ["C", 0.5, 0.6667, 0.0716], ["C", 0.5, 0.1667, 0.0716], ["C", 0.6667, 0.5, 0.0716], ["C", 0.8333, 0.8333, 0.0716], ["C", 0.6667, 1.0, 0.0716], ["C", 0.8333, 0.3333, 0.0716], ["C", 0.0, 0.6667, 0.0716], ["C", 0.0, 0.1667, 0.0716], ["Si", 0.1667, 0.5, 0.1148], ["Si", 0.3333, 0.8333, 0.1148], ["Si", 0.1667, 1.0, 0.1148], ["Si", 0.3333, 0.3333, 0.1148], ["Si", 0.5, 0.6667, 0.1148], ["Si", 0.5, 0.1667, 0.1148], ["Si", 0.6667, 0.5, 0.1148], ["Si", 0.8333, 0.8333, 0.1148], ["Si", 0.6667, 1.0, 0.1148], ["Si", 0.8333, 0.3333, 0.1148], ["Si", 0.0, 0.6667, 0.1148], ["Si", 0.0, 0.1667, 0.1148], ["C", 0.1667, 0.6667, 0.1292], ["C", 0.3333, 0.0, 0.1292], ["C", 0.1667, 0.1667, 0.1292], ["C", 0.3333, 0.5, 0.1292], ["C", 0.5, 0.8333, 0.1292], ["C", 0.5, 0.3333, 0.1292], ["C", 0.6667, 0.6667, 0.1292], ["C", 0.8333, 0.0, 0.1292], ["C", 0.6667, 0.1667, 0.1292], ["C", 0.8333, 0.5, 0.1292], ["C", 0.0, 0.8333, 0.1292], ["C", 0.0, 0.3333, 0.1292], ["Si", 0.1667, 0.6667, 0.1723], ["Si", 0.3333, 0.0, 0.1723], ["Si", 0.1667, 0.1667, 0.1723], ["Si", 0.3333, 0.5, 0.1723], ["Si", 0.5, 0.8333, 0.1723], ["Si", 0.5, 0.3333, 0.1723], ["Si", 0.6667, 0.6667, 0.1723], ["Si", 0.8333, 0.0, 0.1723], ["Si", 0.6667, 0.1667, 0.1723], ["Si", 0.8333, 0.5, 0.1723], ["Si", 0.0, 0.8333, 0.1723], ["Si", 0.0, 0.3333, 0.1723], ["C", 1.0, 0.5, 0.1865], ["C", 0.1667, 0.8333, 0.1865], ["C", 0.0, 0.0, 0.1865], ["C", 0.1667, 0.3333, 0.1865], ["C", 0.3333, 0.6667, 0.1865], ["C", 0.3333, 0.1667, 0.1865], ["C", 0.5, 0.5, 0.1865], ["C", 0.6667, 0.8333, 0.1865], ["C", 0.5, 1.0, 0.1865], ["C", 0.6667, 0.3333, 0.1865], ["C", 0.8333, 0.6667, 0.1865], ["C", 0.8333, 0.1667, 0.1865], ["Si", 1.0, 0.5, 0.2297], ["Si", 0.1667, 0.8333, 0.2297], ["Si", 0.0, 0.0, 0.2297], ["Si", 0.1667, 0.3333, 0.2297], ["Si", 0.3333, 0.6667, 0.2297], ["Si", 0.3333, 0.1667, 0.2297], ["Si", 0.5, 0.5, 0.2297], ["Si", 0.6667, 0.8333, 0.2297], ["Si", 0.5, 1.0, 0.2297], ["Si", 0.6667, 0.3333, 0.2297], ["Si", 0.8333, 0.6667, 0.2297], ["Si", 0.8333, 0.1667, 0.2297], ["C", 0.1667, 0.6667, 0.244], ["C", 0.3333, 0.0, 0.244], ["C", 0.1667, 0.1667, 0.244], ["C", 0.3333, 0.5, 0.244], ["C", 0.5, 0.8333, 0.244], ["C", 0.5, 0.3333, 0.244], ["C", 0.6667, 0.6667, 0.244], ["C", 0.8333, 0.0, 0.244], ["C", 0.6667, 0.1667, 0.244], ["C", 0.8333, 0.5, 0.244], ["C", 0.0, 0.8333, 0.244], ["C", 0.0, 0.3333, 0.244], ["H", 0.1667, 0.6667, 0.2684], ["H", 0.3333, 0.0, 0.2684], ["H", 0.1667, 0.1667, 0.2684], ["H", 0.3333, 0.5, 0.2684], ["H", 0.5, 0.8333, 0.2684], ["H", 0.5, 0.3333, 0.2684], ["H", 0.6667, 0.6667, 0.2684], ["H", 0.8333, 0.0, 0.2684], ["H", 0.6667, 0.1667, 0.2684], ["H", 0.8333, 0.5, 0.2684], ["H", 0.0, 0.8333, 0.2684], ["H", 0.0, 0.3333, 0.2684], ["Hf", 0.9113, 0.3941, 0.807], ["O", 0.836, 0.6583, 0.663], ["O", 0.2425, 0.835, 0.8437], ["O", 0.1656, 0.8497, 0.6622], ["O", 0.9105, 0.5411, 0.9067], ["Hf", 0.6491, 0.1608, 0.6837], ["Hf", 0.2787, 0.7331, 0.8099], ["N", 0.0046, 0.5223, 0.9594], ["O", 0.8382, 0.7664, 0.9135], ["O", 0.0889, 0.9956, 0.8258], ["O", 0.6873, 0.7409, 0.8063], ["O", 0.9118, 0.2457, 0.8406], ["Hf", 0.6125, 0.3425, 0.8643], ["O", 0.5056, 0.6703, 0.9158], ["O", 0.8603, 0.9031, 0.7112], ["O", 0.9749, 0.6458, 0.7263], ["Si", 0.0209, 0.6897, 0.7614], ["O", 0.3643, 0.3922, 0.7262], ["O", 0.515, 0.9058, 0.8091], ["O", 0.0259, 0.8479, 0.7654], ["O", 0.3505, 0.8607, 0.7181], ["O", 0.1929, 0.0531, 0.7177], ["O", 0.6814, 0.3476, 0.661], ["O", 0.3158, 0.6507, 0.962], ["N", 0.7828, 0.0141, 0.9093], ["Hf", 0.4682, 0.3437, 0.6946], ["O", 0.4959, 0.1776, 0.7084], ["O", 0.6577, 0.8169, 0.9622], ["O", 0.6137, 0.4584, 0.8995], ["O", 0.3557, 0.5473, 0.7717], ["O", 0.9925, 0.1917, 0.7351], ["Hf", 0.6211, 0.841, 0.8405], ["Hf", 0.7936, 0.1642, 0.8779], ["Hf", 0.3013, 0.9849, 0.6934], ["O", 0.5732, 0.5232, 0.768], ["Hf", 0.3998, 0.9778, 0.8707], ["O", 0.174, 0.3637, 0.6624], ["Hf", 0.6377, 0.5999, 0.9307], ["O", 0.0821, 0.8154, 0.8945], ["O", 0.4185, 0.0787, 0.7988], ["Hf", 0.3806, 0.6046, 0.8779], ["N", 0.4807, 0.9806, 0.664], ["Hf", 0.2988, 0.1657, 0.8115], ["N", 0.7228, 0.1929, 0.7881], ["O", 0.3412, 0.1367, 0.9627], ["Hf", 0.9886, 0.1412, 0.9331], ["O", 0.8183, 0.6528, 0.9634], ["O", 0.3541, 0.9887, 0.9131], ["Hf", 0.9488, 0.9019, 0.8798], ["Hf", 0.4912, 0.8271, 0.6978], ["Hf", 0.9036, 0.8099, 0.8052], ["N", 0.4927, 0.9807, 0.9606], ["Hf", 0.1515, 0.3808, 0.7551], ["O", 0.9925, 0.9976, 0.962], ["Hf", 0.0139, 0.1504, 0.8174], ["O", 0.9041, 0.6089, 0.7892], ["N", 0.1922, 0.1994, 0.7778], ["O", 0.9636, 0.4036, 0.7602], ["O", 0.2106, 0.2606, 0.8416], ["Hf", 0.5049, 0.5455, 0.8089], ["O", 0.3464, 0.179, 0.6622], ["Hf", 0.0471, 0.0371, 0.7461], ["O", 0.32, 0.6512, 0.6641], ["Hf", 0.0169, 0.6317, 0.8655], ["O", 0.8353, 0.9692, 0.8481], ["Hf", 0.8079, 0.1991, 0.7456], ["O", 0.8229, 0.1455, 0.6612], ["O", 0.1847, 0.853, 0.9616], ["N", 0.5003, 0.8555, 0.8782], ["O", 0.3685, 0.1811, 0.8693], ["O", 0.1769, 0.7115, 0.7714], ["Si", 0.4682, 0.546, 0.7449], ["O", 0.6689, 0.5012, 0.7085], ["N", 0.5955, 0.1312, 0.8477], ["O", 0.1953, 0.6003, 0.8925], ["O", 0.8329, 0.1861, 0.9622], ["N", 0.1446, 0.3251, 0.9584], ["O", 0.9627, 0.3081, 0.9092], ["O", 0.0904, 0.5718, 0.8283], ["Si", 0.82, 0.9971, 0.6831], ["O", 0.8187, 0.4461, 0.8472], ["Si", 0.5716, 0.0884, 0.809], ["O", 0.9699, 0.0231, 0.6627], ["Hf", 0.8165, 0.3473, 0.9359], ["O", 0.0773, 0.3467, 0.7988], ["N", 0.6995, 0.0269, 0.7104], ["Hf", 0.5821, 0.8877, 0.9275], ["O", 0.9156, 0.739, 0.8478], ["O", 0.7909, 0.3217, 0.7136], ["N", 0.0938, 0.1075, 0.8952], ["O", 0.5058, 0.4924, 0.9638], ["Hf", 0.8667, 0.5145, 0.6931], ["Hf", 0.7076, 0.7029, 0.6952], ["O", 0.5002, 0.368, 0.8254], ["Si", 0.2464, 0.2349, 0.8775], ["N", 0.0183, 0.5035, 0.6647], ["Hf", 0.1624, 0.499, 0.9359], ["O", 0.512, 0.5033, 0.6625], ["O", 0.5746, 0.6456, 0.8565], ["N", 0.6767, 0.8402, 0.6648], ["O", 0.3091, 0.3979, 0.8915], ["N", 0.5386, 0.6848, 0.7204], ["O", 0.3754, 0.6294, 0.8288], ["Hf", 0.9902, 0.7146, 0.9341], ["O", 0.6843, 0.247, 0.8997], ["Si", 0.1673, 0.5, 0.6789], ["Si", 0.3518, 0.9992, 0.9491], ["O", 0.6718, 0.3383, 0.9641], ["O", 0.9038, 0.9922, 0.7854], ["O", 0.1771, 0.4963, 0.7148]]}, "definitions": "The barrier for holes is the channel's valence edge less the insulator's, and that for electrons is the insulator's conduction edge less the channel's. By our own rule, the glass's valence edge passes over one filled level for every 20 anions, which in oxides usually puts it 0.2 to 0.7 eV under the highest, and with nitrogen can put it further. Its conduction edge passes over up to as many empty levels that are spread over fewer than ten atoms.", "run_times": ["r²SCAN and HSE06 on the channel's crystal (8 atoms): 8 s on 16 vCPUs (Intel Xeon).", "melt, quench and vibrations of the glass with PET-MAD, 6 runs (99 atoms): 924 to 2,653 s each on 4 vCPUs (AMD EPYC, Intel Xeon).", "r²SCAN relaxation of the glass in the DFT code, 6 runs (99 atoms): 152 to 981 s each on 16 vCPUs (AMD EPYC, Intel Xeon).", "levels of the glass in the DFT code, once with HSE06 and twice with dielectric-dependent PBE0, 6 runs (99 atoms): 371 to 793 s each on 16 vCPUs (AMD EPYC, Intel Xeon).", "melt and quench of the insulator on the channel with PET-MAD, 10 runs (278 atoms): 1,328 to 3,536 s each on 16 vCPUs (AMD EPYC).", "r²SCAN relaxation of the stack in the DFT code, 10 runs (374 atoms): 224 to 483 s each on 16 vCPUs (AMD EPYC, Intel Xeon)."]}